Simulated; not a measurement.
{"formula": "Co4AgGa5", "space_group": "P4/mmm", "property": "magnetic ordering temperature, exchange couplings and magnons", "method": {"name": "r²SCAN linear response, with a classical Monte Carlo", "program": "The DFT code and UppASD 6.0.2"}, "notes": ["The spins are turned slightly, with all the electrons free to relax, and the energy is mapped on E = −Σ J e·e over pairs of unit vectors, so a positive J favours parallel spins.", "The model leaves out anisotropy, which can hold a collinear order against a small gain.", "The Curie–Weiss temperature is much rougher than an ordering temperature, and can have the wrong sign where couplings compete.", "A coupling's neighbours are the number of such pairs that an atom of its first site has, on average.", "An element's sites are numbered as they come in the structure.", "The remaining notes are on the crystal's structure and ground state.", "r²SCAN puts the magnetic metals Cr, Fe and Co too low in energy beside many of their compounds, so one that has been made can seem unstable, most of all where that element is among its competing phases.", "r²SCAN can give a metal moments that are too large, or that the real one lacks, and can choose the wrong order."], "caution": "Some of these results are doubtful; see the notes after them.", "structure": {"cell": {"a": 2.876, "c": 15.303}, "sites": [["Co", "2g", 0, 0, 0.2223], ["Co", "2g", 0, 0, 0.4082], ["Ag", "1a", 0, 0, 0], ["Ga", "1d", 0.5, 0.5, 0.5], ["Ga", "2h", 0.5, 0.5, 0.1322], ["Ga", "2h", 0.5, 0.5, 0.3159]], "relaxed_in": "r²SCAN", "starting_structure": "a calculated one from the Alexandria database"}, "values": {"neel_temperature_K": null, "mean_field_temperature_K": null, "curie_weiss_temperature_K": -59, "model_keeps_the_order": false, "magnon_bandwidth_meV": null, "mean_spins_with_what_they_induce_μB": {"Co1": 0.71, "Co2": 0.56}, "chief_couplings": [{"pair": "Co2–Co2", "distance_Å": 2.81, "neighbours": 1, "spins": "opposed", "J_meV": 13.8}, {"pair": "Co2–Co2", "distance_Å": 2.88, "neighbours": 4, "spins": "parallel", "J_meV": -1.0}, {"pair": "Co2–Co2", "distance_Å": 4.02, "neighbours": 4, "spins": "opposed", "J_meV": -9.6}, {"pair": "Co2–Co2", "distance_Å": 4.07, "neighbours": 4, "spins": "parallel", "J_meV": -6.0}, {"pair": "Co1–Co2", "distance_Å": 2.85, "neighbours": 1, "spins": "opposed", "J_meV": 19.4}, {"pair": "Co1–Co2", "distance_Å": 4.05, "neighbours": 4, "spins": "opposed", "J_meV": -9.1}, {"pair": "Co1–Co2", "distance_Å": 5.66, "neighbours": 1, "spins": "parallel", "J_meV": 7.4}, {"pair": "Co1–Co1", "distance_Å": 2.88, "neighbours": 4, "spins": "parallel", "J_meV": 8.7}, {"pair": "Co1–Co1", "distance_Å": 6.8, "neighbours": 1, "spins": "opposed", "J_meV": -15.3}]}, "ground_state": {"method": "r²SCAN", "program": "dft", "energy_above_hull_meV_per_atom": 57, "magnetic_order": "antiferromagnetic"}, "notes_on_the_results": {"notes": ["In this calculation it is a metal.", "All of one atom's couplings add up to: Co1 +78.7, Co2 +33.2 meV. In such a sum each counts as positive where it favours this order. The model fades them out between 12 and 24 Å, and each sum is of the faded ones, though the chief couplings are given whole. In the model, parallel spins lie 39 meV per spin above this order, with the structure held.", "Cooled in UppASD, the model ends in another collinear order, 22 meV per spin below this order. That gain is 44.4% of the cooled state's energy. In that state the Co1–Co2 pairs at 2.85 Å that are opposed in this order have a mean cosine of +1.00, and the Co1–Co1 pairs at 2.88 Å that are parallel in this order have a mean cosine of −1.00.", "In a classical Monte Carlo (UppASD) the cooled state orders at 324 K, against 408 K in mean field. Since that state isn't the collinear order that was calculated, neither of its temperatures is given as a value. Couplings from small turns may not hold so far from the calculated order, so they suggest only that turning some spins would lower it. Moments this small change their size as they turn, which the model leaves out, so the temperatures may be wrong by a factor of two or more.", "The response is on a k-mesh of 784 points, with a smearing of 0.1 eV.", "A metal's distant couplings converge slowly. In our test on 142 metals of up to 16 atoms, by the force theorem, a k-mesh 1.5 times as fine, with the couplings faded out by 36 Å, changed the mean-field temperature by a median 1%. It changed those stiffnesses and magnon speeds that we would give as values by a median 3%, and one in ten by over 14%, and it reversed the order's stability against small turns in 9 of the metals."]}, "run_times": {"this_property": ["r²SCAN single point (10 atoms, 128 k-points, spin-polarised, light settings): 29 s on 4 vCPUs (Intel Xeon).", "r²SCAN single point with exchange couplings (10 atoms, 784 k-points, spin-polarised): 26 min on 16 vCPUs (Intel Xeon).", "UppASD, classical Heisenberg Monte Carlo temperature scan with the model's ground state (4 spins and 3,743 couplings per cell, supercells of some thousands of spins): 11 min on 4 vCPUs (AMD EPYC).", "Together these used 7.8 vCPU-hours."]}}